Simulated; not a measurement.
{"material": "amorphous N₅₀Si₅₀ at 3.029 g/cm³", "nominal_atomic_percent": {"N": 50.0, "Si": 50.0}, "how_its_cells_were_made": "Learned potentials (NEPs) cooled 6 melts of about 100 atoms (starting temperature 3900 to 4400 K) at 7.4 to 490 K/ps, at the stated density. Of several coolings of each, the amorphous one of lowest energy was annealed by the learned potential PET-MAD. The amorphous ones were 5 from NEP89 and 1 from the NEP fitted to PBEsol. VASP, in r²SCAN+rVV10 without spin, then relaxed each glass's atoms at 0 K. Springs hindered gas molecules from forming while it was hot. The density is an input. So fast a quench leaves far more dangling bonds than a real film has, and the composition may really crystallise or unmix.", "cell": "Number 2 of 6. One cell's values scatter about the glass's.", "atoms_in_the_cell": {"N": 50, "Si": 50}, "structure": {"method": "A learned potential's quench, last relaxed in r²SCAN+rVV10 by our DFT code.", "cubic_cell_side_angstrom": 10.488, "positions_angstrom": {"N": [[1.35, 5.96, 8.44], [6.93, 8.92, 1.45], [8.7, 2.24, 4.79], [7.71, 5.94, 0.77], [1.18, 3.21, 3.96], [9.31, 3.42, 7.43], [4.91, 9.73, 3.53], [8.28, 10.43, 9.95], [0.56, 1.85, 6.25], [9.2, 6.22, 8.2], [1.97, 8.72, 4.3], [7.56, 8.46, 7.02], [9.57, 3.96, 2.09], [3.68, 4.64, 8.02], [0.67, 6.0, 4.1], [5.88, 1.19, 8.39], [6.27, 1.88, 3.61], [10.05, 8.51, 8.8], [0.66, 0.61, 9.55], [4.02, 2.6, 1.97], [1.33, 2.42, 1.19], [3.33, 1.1, 10.15], [9.49, 2.82, 10.24], [0.09, 9.28, 1.0], [0.06, 0.44, 3.92], [8.11, 5.41, 6.07], [2.73, 5.33, 0.17], [7.28, 4.24, 8.86], [5.91, 0.93, 0.88], [5.3, 5.37, 10.14], [2.48, 8.99, 10.31], [3.88, 7.26, 8.84], [7.03, 3.29, 1.0], [1.5, 3.17, 8.9], [2.69, 0.72, 5.01], [6.53, 3.31, 6.25], [7.79, 10.14, 4.5], [8.55, 0.64, 7.11], [4.76, 8.62, 6.69], [0.03, 6.07, 0.33], [2.19, 9.57, 7.69], [5.72, 0.61, 6.0], [8.48, 1.11, 2.02], [10.09, 9.19, 5.98], [2.55, 10.42, 2.19], [1.87, 7.34, 2.05], [5.96, 6.12, 7.41], [4.59, 7.61, 1.11], [5.0, 9.6, 9.3], [9.75, 8.23, 3.42]], "Si": [[4.76, 5.84, 8.59], [8.49, 3.04, 8.86], [3.43, 3.87, 6.45], [5.01, 0.7, 9.93], [9.6, 8.13, 1.74], [3.14, 10.03, 3.79], [1.04, 4.72, 5.3], [7.69, 0.98, 8.57], [1.16, 1.61, 4.65], [2.32, 4.71, 9.09], [7.68, 5.35, 4.38], [0.63, 2.29, 10.1], [0.84, 3.7, 2.34], [5.53, 8.39, 2.43], [5.76, 2.39, 1.97], [9.26, 5.58, 1.46], [1.79, 2.46, 7.32], [3.3, 8.0, 7.38], [1.8, 9.01, 1.37], [9.62, 5.08, 6.82], [4.25, 5.8, 0.94], [6.1, 0.29, 4.38], [9.97, 9.91, 9.97], [2.83, 1.53, 1.32], [8.86, 0.86, 3.72], [0.6, 8.65, 7.27], [8.41, 9.71, 6.11], [9.61, 6.49, 3.61], [2.06, 7.03, 3.78], [2.99, 0.55, 6.79], [0.02, 6.59, 9.2], [8.64, 2.73, 1.28], [6.11, 7.56, 6.41], [5.85, 6.77, 4.19], [6.97, 4.73, 7.18], [5.06, 10.19, 7.43], [1.51, 5.78, 1.26], [0.29, 9.28, 4.39], [7.17, 3.06, 4.6], [4.1, 8.37, 10.09], [1.56, 6.59, 6.79], [5.37, 2.15, 6.78], [7.74, 7.67, 0.4], [7.41, 0.08, 1.01], [9.37, 2.06, 6.39], [6.79, 4.68, 10.45], [3.8, 5.46, 4.53], [4.46, 4.26, 2.67], [2.25, 10.41, 9.36], [8.35, 7.72, 8.42]]}}, "density": {"method": "It's an input.", "g_per_cm3": 3.03}, "pressure": {"method": "The static pressure at that density, in r²SCAN+rVV10 by our DFT code.", "known_error": "It was within 1.5 GPa of VASP's in 19 films. It depends on the quench, and isn't a prediction of a deposited film's stress.", "gpa": -2.3}, "thermal_conductivity": {"method": "Calculated by the harmonic theory of Allen and Feldman, in r²SCAN+rVV10 without spin, by our plane-wave PAW DFT code. That relaxed the cell's atoms again at its volume, to 0.003 eV/Å, and found its force constants by perturbation theory, at 500 eV and the k-point (¼, ¼, ¼). They were interpolated to 4×4×4 wavevectors, with the long-ranged forces of the Born charges. A mode's diffusivity sums its couplings to the others by the heat flux, and we gave that sum's delta function a Gaussian's standard deviation of 1.7 meV, which is four spacings of the lower half of the modes. The modes have Bose–Einstein statistics, and the structure is frozen at every temperature. Anharmonicity, the long free paths of sound waves, any electrons' heat and a film's interfaces are left out.", "known_error": "It failed its check, and can read far too low. For 17 films of silicon nitride, silicon and carbon at room temperature, it gave a median 0.7 of the measured value, and 0.4 to 1.0 for eight in ten. It told them apart no better than one constant does. Hydrogenated silicon came out at a third of the measured value, and a bulk diamond-like carbon at under a tenth. Three carbon films read 0.8 to 1.5 at room temperature, and 0.4 to 0.9 at 100 K.", "cautions": ["Some of these results are doubtful; see the notes after them."], "at_300_k_w_per_m_k": 1.31, "along_x_y_and_z_at_300_k_w_per_m_k": [1.32, 1.33, 1.29], "by_temperature_w_per_m_k": {"100 K": 0.515, "150 K": 0.817, "200 K": 1.04, "250 K": 1.2, "300 K": 1.31, "400 K": 1.46, "500 K": 1.55, "600 K": 1.6}, "notes_on_the_results": {"cautions": ["In this cell, halving or doubling the Gaussian changes the value at 100 K by 23%."]}}, "dielectric_response": {"method": "Perturbation theory in r²SCAN+rVV10 by our DFT code, on a shifted 2×2×2 mesh, with the ions' part from the harmonic modes at Γ. One soft mode can dominate that part in a cell.", "known_error": "These weren't checked against measurements, and defect levels in a quenched cell's gap can inflate them. In 16 cells the electronic constant was a median 7% above that of a method in VASP, and the static one 11%.", "electronic_dielectric_constant": 7.03, "static_dielectric_constant": 17.2, "mean_born_charges_e": {"N": -2.83, "Si": 2.83}}, "run_times": ["r²SCAN+rVV10 relaxation, perturbation theory with a field and Allen–Feldman sums in our DFT code (100 atoms): 555 s on 16 vCPUs (AMD EPYC)."]}